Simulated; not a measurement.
{"formula": "SrZn2(AsO4)2", "space_group": "P2_1/c", "property": "point defect", "of": {"defect": "As vacancy", "site": ["As", "4e", 0.4503, 0.7033, 0.062]}, "method": {"name": "r²SCAN supercell at one k-point, searched from several starting structures in PBEsol, corrected for its size, and set against HSE06's band edges", "program": "VASP 6.6.1, with our DFT code for the band edges and the permittivity, our DFT code for the search for higher spins, and pydefect 0.10.1 for the correction", "known_error": "This sort of defect wasn't checked systematically, but donors' levels deeper than 0.1 eV were 0.4 eV from measured ones on average, and anion vacancies' 0.6 eV; formation energies were 0.5 eV off for Schottky and Frenkel pairs, nearly all in halides, and a like calculation of neutral oxygen vacancies was 0.8 eV off."}, "notes": ["O₂ is taken as no richer than at 1000 K and 1 bar, and all else is at 0 K.", "The remaining notes are on the crystal's structure and ground state.", "The gap in r²SCAN is typically 20 to 30% too narrow, by our tests."], "values": {"host_band_gap_eV": 5.08, "stable_charges": [3, 2, 1, 0, -1, -2, -3, -5], "transition_levels": [{"charges": "+3/+2", "above_valence_band_eV": 0.75, "below_conduction_band_eV": 4.33}, {"charges": "+2/+1", "above_valence_band_eV": 1.6, "below_conduction_band_eV": 3.47}, {"charges": "+1/0", "above_valence_band_eV": 2.28, "below_conduction_band_eV": 2.79}, {"charges": "0/-1", "above_valence_band_eV": 2.83, "below_conduction_band_eV": 2.25}, {"charges": "-1/-2", "above_valence_band_eV": 3.45, "below_conduction_band_eV": 1.62}, {"charges": "-2/-3", "above_valence_band_eV": 3.77, "below_conduction_band_eV": 1.3}, {"charges": "-3/-5", "above_valence_band_eV": 4.82, "below_conduction_band_eV": 0.25}], "formation_energy_with_fermi_level_at_valence_band_top_eV": {"+3": 1.62, "+2": 2.36, "+1": 3.97, "0": 6.25, "-1": 9.08, "-2": 12.53, "-3": 16.3, "-4": null, "-5": null}, "formation_energy_with_fermi_level_in_mid_gap_eV": 6.25, "growth_for_these_energies": {"favours_the_defect": "most", "chemical_potentials_from_elements_at_0_K_eV": {"As": -2.51}, "in_equilibrium_with": ["O₂ gas at 1000 K and 1 bar", "solid Sr₃(AsO₄)₂ from the Materials Project", "solid ZnO from the Materials Project"]}, "opposite_growth": {"chemical_potentials_from_elements_at_0_K_eV": {"As": -0.46}, "in_equilibrium_with": ["solid Sr₃(AsO₄)₂ from the Materials Project", "solid Zn₃As₂O₆ from the Materials Project", "solid ZnAs₂O₄ from the Materials Project"], "adds_to_formation_energy_eV": 2.05}, "unpaired_electrons": {"+3": 2, "+2": 1, "+1": 0, "0": 1, "-1": 0, "-2": 1, "-3": 0, "-5": 0}}, "structure": {"cell": {"a": 8.597, "b": 9.753, "c": 9.278, "beta": 92.06}, "sites": [["Sr", "4e", 0.2487, 0.0834, 0.1149], ["Zn", "4e", 0.0769, 0.6851, 0.0485], ["Zn", "4e", 0.4276, 0.0735, 0.7217], ["As", "4e", 0.0595, 0.0827, 0.7512], ["As", "4e", 0.4503, 0.7033, 0.062], ["O", "4e", 0.0195, 0.0647, 0.312], ["O", "4e", 0.0607, 0.6255, 0.6151], ["O", "4e", 0.0693, 0.2002, 0.6189], ["O", "4e", 0.2382, 0.0664, 0.8324], ["O", "4e", 0.2832, 0.6322, 0.0002], ["O", "4e", 0.4164, 0.2056, 0.5677], ["O", "4e", 0.4283, 0.6331, 0.6186], ["O", "4e", 0.4746, 0.1037, 0.3025]], "relaxed_in": "r²SCAN", "starting_structure": "a measured one from the Crystallography Open Database"}, "ground_state": {"method": "r²SCAN", "program": "our DFT code", "energy_above_hull_meV_per_atom": 0, "magnetic_order": "none"}, "notes_on_the_results": {"notes": ["Charges from +3 to −5 were calculated, in a supercell of 104 atoms whose images lie 12.4 Å apart. There, at one mean-value k-point, away from Γ, VASP relaxed 75 defect structures with PBEsol, and then, with r²SCAN, the best at each charge that the defect held. A relaxation stops, often at its first step in the second functional, once it is predicted to gain under 4 meV more in the first or 8 meV in the second, and that gain is counted. One that runs out of steps may have up to 50 meV left. The size correction (after Kumagai and Oba) uses a static permittivity of 7.1 to 7.6 by axis. Of two sites it is on the one that is lowest in PBEsol at a charge of −5. Its other charges were started only there, and on another site its levels may differ.", "Aligned by the mean electrostatic potential, HSE06's valence-band top lies 0.89 eV below r²SCAN's, and its conduction-band bottom 0.43 eV above r²SCAN's, whose gap is 3.75 eV with the supercell's settings. Unless it is said below, a deep level stays put while those edges move, so its depth changes by that edge's shift.", "The level (−3/−5) takes more than one electron at once, but a charge between may be stable, so a negative U isn't shown.", "At a charge of −5, one Zn atom nearby moves 1.8 Å towards the site, and then has 3 O at 1.82 to 2.18 Å. At a charge of −3, one Zn atom nearby moves 1.9 Å towards the site, and then has 4 O at 1.94 to 2.16 Å, while one other Zn atom moves 1.4 Å towards the site, and two O have formed a bond of 1.48 Å. At a charge of −2, with one unpaired electron and 97% of the atoms' spin on three O, one Zn atom nearby moves 1.6 Å towards the site, and then has 4 O at 1.89 to 2.06 Å, and two O have formed a bond of 1.38 Å. At a charge of −1, one Zn atom nearby moves 1.7 Å towards the site, and then has 4 O at 1.86 to 2.23 Å, and 3 atoms have between them formed 2 O–O bonds of 1.42 to 1.49 Å. At a charge of 0, with one unpaired electron and 88% of the atoms' spin on three O, one O atom nearby moves 2.0 Å, into the empty site, and then has 2 O at 1.37 Å.", "Where a closed shell's last filled and first empty orbitals lay close in energy and were at least partly localised, our DFT code relaxed it in r²SCAN both without spin and as a triplet. For the charge of +3, where they lay 0.09 eV apart, the triplet was then relaxed in VASP too, and there it lies 0.68 eV lower than the closed shell, and so takes its place. No state with opposed spins and no net moment was sought.", "At a charge of −1 at least one starting structure didn't settle, or rearranged the whole cell, and is left out. At a charge of −3 or above, the vacancy's holes can bond the anions around it in many ways. So further starting structures brought those anions together, or moved one towards the empty site. The most promising new structures, if any, were also relaxed in r²SCAN, and count where it finds them clearly lower. A still lower one isn't ruled out. That near the conduction-band bottom, and at so high a charge, (−3/−5) may not lie in the gap at all, given the error of the correction for the cell's size. At a charge of −5 the correction for the cell's size is 5.3 eV. It takes the charge as a point, and hasn't been tested here at so high a charge, so what rests on that state is less sure than usual.", "The size correction reaches 5.3 eV, so the energy at a charge of −3, −4 and −5 is less sure. The level (+3/+2) lies inside r²SCAN's own valence band, and would leave the gap if it moved with that edge to HSE06's. The level (−3/−5) lies inside r²SCAN's own conduction band, and would leave the gap if it moved with that edge to HSE06's. By this method, the last hole at a charge of +3 is bound hardly more deeply, if at all, than one that traps itself in the perfect crystal, which gains 0.87 eV with its self-interaction avoided. So it may belong or pass to the host, and that charge may not be stable. By this method, the last electron at a charge of −5 is bound hardly more deeply, if at all, than one that traps itself in the perfect crystal, which gains 0.45 eV with its self-interaction avoided. So it may belong or pass to the host, and that charge may not be stable. Its structure at a charge of +3, +2 and +1 isn't described here, and may differ by bonds that are broken or made. Only the nearest neighbours are listed, so longer bonds may be left out. HSE06 often makes so wide a gap too narrow, by a few tenths of an eV or, in the widest, by over 2 eV, so levels may lie further from one edge or both than is given, and one just inside the true gap may be missed. The edges' error also passes into the formation energies of charged states, and of those with a shallow or localised carrier.", "At one or more charges, the potentials at the distant atoms, on which the correction for the supercell's size is aligned, disagree among themselves. So that correction is unusually uncertain there, and the values that it's likeliest to spoil aren't given.", "At some charges this defect may be lower with a carrier that traps itself beside it, since such a trap wasn't sought at every charge. So the values that this is likeliest to change aren't given, and the others are for the structures that were found."]}, "run_times": {"this_property": ["Our DFT code, r²SCAN single point (52 atoms, 16 k-points): 14 s on 16 vCPUs (AMD EPYC).", "Our DFT code, HSE06 single point (52 atoms, 8 k-points): 3.6 min on 32 vCPUs (AMD EPYC).", "Our DFT code, r²SCAN single point with band energies (52 atoms, 36 k-points, bands at 4 k-points): 24 s on 16 vCPUs (AMD EPYC).", "Our DFT code, r²SCAN DFPT Γ-point phonons, permittivity and Born charges with their ground state (52 atoms, 16 k-points, further k-points of its own for the field's response): 5.8 min on 16 vCPUs (AMD EPYC).", "pydefect, finite-size charge corrections, 83 runs: 2 to 4 s each on 4 vCPUs, summing to 3.3 min.", "Our DFT code, r²SCAN relaxation of a supercell's atoms, to compare its spins, 2 runs (103 atoms, 1 k-point): 5.7 min (6 steps) and 64 min (spin-polarised, 18 steps) on 4 vCPUs (Intel Xeon).", "Its runs, timed or not, include those on the perfect crystal, and any on an element, but not those behind its hull of competing phases."]}}